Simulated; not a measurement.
{"formula": "SiC", "space_group": "R3m", "property": "piezoelectric response", "method": {"name": "r²SCAN, from the Berry phases and stresses of strained cells, the Born charges and the vibrations at Γ, at 0 K", "program": "our DFT code", "known_error": "In our tests of r²SCAN on three crystals like wurtzite, d₃₃ was 2 to 20% from the measured one, and a soft crystal's coefficients, or those whose electrons' and atoms' parts largely cancel, can be much further off."}, "notes": ["The coefficients are the independent ones of one domain, in Voigt's notation, with x along a and y in the plane of a and b. e is for a held strain, and d for a free crystal. Both change sign in the inverted crystal.", "The remaining notes are on the crystal's structure and ground state.", "The gap in r²SCAN is typically 20 to 30% too narrow, by our tests."], "caution": "Some of these results are doubtful; see the notes after them.", "values": {"largest_longitudinal_e_C_per_m2": 0.11, "largest_longitudinal_d_pC_per_N": 0.2, "largest_shear_d_pC_per_N": 0.2, "size_of_hydrostatic_d_pC_per_N": 0.1, "largest_longitudinal_g_mV_m_per_N": 2.2, "largest_thickness_coupling_k2_percent": 0.0, "largest_shear_thickness_coupling_k2_percent": 0.0, "largest_clamped_film_e31f_C_per_m2": 0.04, "largest_harvesting_figure_GPa": 0.02, "e_C_per_m2": {"e15": 0.01, "e22": 0.0, "e31": -0.03, "e33": 0.11}, "d_pC_per_N": {"d15": 0.1, "d22": 0.0, "d31": -0.1, "d33": 0.2}, "elastic_constants_GPa": {"C11": 526, "C12": 110, "C13": 51.4, "C33": 576, "C44": 172, "C14": 3.1}}, "structure": {"cell": {"a": 3.078, "c": 128.457}, "sites": [["Si", "3a", 0, 0, 0], ["Si", "3a", 0, 0, 0.0392], ["Si", "3a", 0, 0, 0.0784], ["Si", "3a", 0, 0, 0.1177], ["Si", "3a", 0, 0, 0.1569], ["Si", "3a", 0, 0, 0.1961], ["Si", "3a", 0, 0, 0.2353], ["Si", "3a", 0, 0, 0.2745], ["Si", "3a", 0, 0, 0.3138], ["Si", "3a", 0, 0, 0.3922], ["Si", "3a", 0, 0, 0.4706], ["Si", "3a", 0, 0, 0.549], ["Si", "3a", 0, 0, 0.6275], ["Si", "3a", 0, 0, 0.6863], ["Si", "3a", 0, 0, 0.7647], ["Si", "3a", 0, 0, 0.8432], ["Si", "3a", 0, 0, 0.9216], ["C", "3a", 0, 0, 0.0147], ["C", "3a", 0, 0, 0.0539], ["C", "3a", 0, 0, 0.0931], ["C", "3a", 0, 0, 0.1324], ["C", "3a", 0, 0, 0.1716], ["C", "3a", 0, 0, 0.2108], ["C", "3a", 0, 0, 0.25], ["C", "3a", 0, 0, 0.2892], ["C", "3a", 0, 0, 0.3285], ["C", "3a", 0, 0, 0.4069], ["C", "3a", 0, 0, 0.4854], ["C", "3a", 0, 0, 0.5638], ["C", "3a", 0, 0, 0.6422], ["C", "3a", 0, 0, 0.701], ["C", "3a", 0, 0, 0.7795], ["C", "3a", 0, 0, 0.8579], ["C", "3a", 0, 0, 0.9363]], "relaxed_in": "r²SCAN", "starting_structure": "a measured one from the Crystallography Open Database"}, "ground_state": {"method": "r²SCAN", "program": "our DFT code", "energy_above_hull_meV_per_atom": 0, "magnetic_order": "none"}, "notes_on_the_results": {"notes": ["The longitudinal e is largest in size along c, at +0.11 C/m². Of that, −0.90 comes from the electrons with the atoms held, and +1.01 from the atoms' shifts, which follow the vibration at 787 cm⁻¹ (70% C and 30% Si, by kinetic energy).", "A plate's most nearly longitudinal thickness vibration has a coupling k² of under 0.1%, however the plate is cut. A shear thickness vibration's k² is under 0.1% in any cut.", "In a film that its substrate holds in the plane, the transverse coefficient e₃₁,f, which is the charge on its faces for a stretch in the plane, is up to 0.04 C/m² in size, with the film's normal along c. The harvesting figure e₃₁,f²/ε is under 0.1 GPa.", "In size, the largest longitudinal d is 0.2 pC/N, along c. The largest voltage coefficient g of a plate with electrodes on its faces, which is d over the free crystal's permittivity, both along its normal, is 2.2 mV m/N, along c. The largest shear coefficient of any cut is 0.2 pC/N in size, with the field along (x, y, z) = (0.00, 0.65, 0.76), and the shear in a plane that contains the field. The hydrostatic coefficient, which is the polarisation that an equal pressure on all sides gives, is 0.1 pC/N in size. For a field along the polar axis, in whichever sense gives the larger result, the least of the three principal strain coefficients is −0.1 pC/N. That is no further from zero than its error of 0.8 pC/N, so its sign isn't settled.", "The electrons' and the atoms' parts largely cancel, so e and the figures that follow from it are rough.", "The remaining notes are on the crystal's structure and ground state.", "Another structure of this formula is level with the crystal within the error of its estimate. The estimate rests on a stored DFT result in VASP's r²SCAN, shifted by a fit to the scale of our DFT code's r²SCAN. Only the shift depends on a structure that a learned potential relaxed."]}, "run_times": {"this_property": ["Our DFT code, r²SCAN DFPT Γ-point phonons, permittivity and Born charges with their ground state (34 atoms, 64 k-points, further k-points of its own for the field's response): 3.0 min on 16 vCPUs (AMD EPYC).", "Our DFT code, r²SCAN single point with Berry-phase polarisation, 5 runs (34 atoms, 8×8×8 k-mesh): 2.0 to 3.4 min each on 16 vCPUs (AMD EPYC), summing to 14 min.", "Together these used 4.6 vCPU-hours."]}}